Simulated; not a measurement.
{"formula": "LaHoPdTe3", "space_group": "P2_1/m", "property": "band gap", "method": {"name": "HSE06, without phonons or spin–orbit coupling", "program": "our DFT code", "known_error": "We have no test on a narrow gap among heavy atoms with 4f electrons in the core, and in our tests on 56 compounds of Tl, Pb or Bi, HSE06 without spin–orbit coupling missed the measured gap by 0.5 eV on average, and was usually too wide."}, "notes": ["Spin–orbit coupling, which is left out, may narrow or close this gap.", "In our tests on 257 tellurides, it took 0.2 eV off the gap in the median, and up to 0.6.", "HSE06's band edges were sought on its k-mesh, at points where the ground state's bands lie at or near their edges, and where its own levels pointed to a narrower gap. So a place that symmetry doesn't fix is usually taken from those bands, and is only rough.", "Real 4f levels can lie within the gap, and absorb light below it.", "Coordinates of k are in the reciprocal axes of the conventional cell.", "The remaining notes are on the crystal's structure and ground state.", "Ho is calculated as trivalent, with its 4f electrons held in the core, so their moment and levels are left out. Its PAW file is pslibrary's, regenerated with an added f projector that was set by agreement with VASP.", "The ground state's values with spin–orbit coupling are our DFT code's without it, plus the changes that VASP finds in r²SCAN, since our DFT code can't add it with our PAW files that hold 4f electrons in the core."], "caution": "The crystal's structure or ground state is in some doubt; see the notes after the results.", "values": {"band_gap_eV": 0.07, "gap_type": "indirect", "valence_top_at": "Γ", "conduction_bottom_at": "zone-boundary point k = (0, 0, 0.5)", "least_direct_gap_eV": 0.23, "least_direct_gap_at": "near k = (0.03, 0, 0.24)", "band_gap_with_spin_orbit_eV": null}, "structure": {"cell": {"a": 8.183, "b": 4.273, "c": 10.154, "beta": 102.97}, "sites": [["La", "2e", 0.2057, 0.25, 0.2941], ["Ho", "2e", 0.6856, 0.25, 0.1753], ["Pd", "2e", 0.0827, 0.25, 0.5943], ["Te", "2e", 0.0695, 0.25, 0.8585], ["Te", "2e", 0.5871, 0.25, 0.8566], ["Te", "2e", 0.7258, 0.25, 0.4691]], "relaxed_in": "r²SCAN+rVV10", "starting_structure": "a calculated one from the Alexandria database"}, "ground_state": {"method": "r²SCAN+rVV10", "program": "our DFT code", "energy_above_hull_meV_per_atom": 0, "band_gap_eV": 0.0, "band_gap_with_spin_orbit_eV": 0.0, "magnetic_order_without_4f_moments": "none"}, "notes_on_the_results": {"notes": ["The gap with spin–orbit coupling isn't calculated, since our PAW files with 4f electrons in the core are only scalar-relativistic. The change that VASP finds in the ground state's gap can't stand in for it, since that gap is closed or may be inverted.", "The remaining notes are on the crystal's structure and ground state.", "The ground state's bands, in r²SCAN+rVV10, touch or overlap only slightly, and that functional can close a real gap."]}, "run_times": {"this_property": ["Our DFT code, HSE06 single point with band energies, 6 runs (12 atoms, 48 k-points): from 3.3 min (bands at 5 k-points) to 15 min (bands at 10 k-points) on 16 vCPUs, summing to 45 min.", "Our DFT code, HSE06 single point (12 atoms, 48 k-points): 3.6 min on 16 vCPUs (Intel Xeon).", "Together these used 13 vCPU-hours."]}}